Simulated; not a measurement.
{"material": "amorphous Si₁₂Sb₁₁Te₇₇", "family": "chalcogenide glasses", "design": {"Ge": 0, "As": 0, "Sb": 11, "Si": 12, "Ga": 0, "chalcogens": {"Te": 100}}, "nominal_atomic_percent": {"Si": 12, "Sb": 11, "Te": 77.0}, "method": "One small cell of this glass, which a learned potential quenched from the melt. r²SCAN-D3 in the DFT code relaxed the atoms without spin, in a cell whose volume the potential had set, and HSE06 was run on the result. A gap lies between a cell's highest filled and lowest empty levels at Γ. The gap without tail states leaves about four orbitals per hundred atoms out of each band. The formation energy is from the elements' crystals, with no correction. The quench is many orders of magnitude faster than any real melt's, and the glass has no hydrogen or pores, so a deposited film may be denser or lighter. This composition may crystallise or unmix when it is really melted. In tests r²SCAN-D3 lowered the potential's resting cells by 20 to 75 meV/atom, so the potential's structures are approximate. No glass with Sb and without Ge was compared with measurements. In such selenides this potential has given Sb four Se at 2.72 Å, where measured Ge–Ga–Sb–Se glasses have three at 2.58 Å, so this network may be its artefact.", "check_against_measurements": "None of these values has been checked against measurements.", "atoms_in_the_cell": {"Sb": 8, "Si": 10, "Te": 61}, "shows_crystalline_order": false, "formation_energy_ev_per_atom": 0.05, "r2scan_gap_ev": 0.288, "r2scan_gap_without_tail_states_ev": 0.973, "hse06_gap_ev": 0.461, "hse06_gap_without_tail_states_ev": 1.301, "relaxation": {"converged": true, "steps": 27, "energy_change_ev": -3.519, "largest_force_left_ev_per_angstrom": 0.038}, "structure_from_the_learned_potential": {"cubic_cell_side_angstrom": 14.135, "positions_angstrom": {"Sb": [[3.47, 12.727, 9.282], [9.75, 0.943, 10.153], [13.421, 11.983, 13.913], [9.768, 6.163, 11.227], [2.182, 0.726, 13.308], [6.306, 13.475, 1.164], [6.667, 5.35, 2.492], [13.555, 2.643, 11.168]], "Si": [[8.613, 11.609, 5.62], [11.852, 7.996, 9.011], [2.743, 4.872, 8.678], [8.995, 0.705, 6.055], [9.56, 13.142, 13.683], [13.69, 7.95, 1.399], [3.124, 8.687, 9.369], [10.243, 6.709, 0.926], [0.135, 10.729, 7.629], [11.162, 1.541, 6.527]], "Te": [[9.321, 8.012, 9.151], [12.114, 0.52, 8.605], [2.583, 4.895, 1.736], [6.299, 1.496, 10.836], [11.191, 2.699, 3.048], [12.679, 0.953, 4.614], [4.719, 1.501, 8.448], [10.518, 9.958, 6.148], [0.581, 3.1, 13.699], [2.393, 2.76, 5.665], [1.272, 2.849, 3.149], [6.284, 2.483, 3.503], [4.732, 13.775, 5.376], [12.595, 5.803, 0.648], [4.081, 6.075, 3.854], [4.779, 11.522, 7.07], [5.744, 7.153, 13.1], [9.854, 8.299, 13.163], [2.462, 10.521, 10.934], [6.553, 4.299, 11.25], [7.544, 2.771, 6.063], [12.494, 4.843, 4.261], [12.544, 7.313, 6.735], [0.062, 13.969, 11.422], [6.38, 12.55, 10.979], [8.158, 1.106, 13.77], [1.32, 8.164, 13.739], [1.912, 8.961, 7.13], [10.054, 7.92, 3.134], [5.062, 7.341, 6.432], [12.824, 10.255, 9.665], [4.969, 4.249, 13.696], [11.593, 13.799, 0.891], [12.537, 6.18, 10.631], [2.565, 2.671, 9.941], [12.868, 11.257, 5.554], [0.455, 7.475, 3.72], [11.103, 4.065, 6.899], [2.208, 9.666, 3.661], [6.367, 8.154, 1.438], [8.239, 11.278, 0.607], [4.623, 12.555, 13.185], [5.094, 4.882, 7.684], [1.163, 13.369, 1.337], [5.68, 8.669, 9.154], [10.88, 2.547, 12.231], [8.457, 6.116, 4.562], [12.254, 9.983, 1.668], [4.486, 12.147, 3.138], [1.036, 4.936, 6.812], [4.385, 1.725, 1.137], [10.258, 12.443, 11.396], [8.238, 13.076, 7.697], [8.925, 3.77, 8.771], [1.114, 13.063, 7.693], [8.949, 4.587, 0.708], [9.009, 13.461, 3.939], [2.37, 6.557, 10.526], [6.872, 10.047, 4.814], [2.933, 9.934, 0.969], [6.519, 9.629, 11.703]]}}, "structure_relaxed_by_dft": {"cubic_cell_side_angstrom": 14.135, "positions_angstrom": {"Sb": [[2.881, 12.832, 9.136], [9.978, 14.093, 10.477], [13.767, 12.172, 13.978], [9.746, 5.835, 11.441], [2.344, 1.076, 13.319], [6.604, 13.503, 1.242], [6.722, 5.499, 2.194], [13.673, 2.69, 10.941]], "Si": [[8.496, 11.991, 5.497], [11.636, 7.294, 8.659], [2.993, 5.044, 8.488], [9.254, 0.853, 6.345], [9.961, 12.99, 14.07], [13.583, 7.999, 1.163], [2.815, 8.791, 9.198], [10.121, 6.698, 0.753], [13.805, 10.488, 7.33], [11.536, 1.171, 6.959]], "Te": [[9.14, 7.127, 8.98], [12.202, 13.686, 8.802], [2.576, 5.076, 2.253], [6.597, 2.089, 10.945], [11.088, 2.746, 3.721], [12.741, 0.784, 4.777], [5.473, 2.197, 8.394], [10.041, 10.03, 5.904], [0.723, 3.409, 13.44], [1.959, 2.679, 6.034], [1.09, 2.946, 3.379], [6.159, 2.655, 3.298], [4.509, 13.91, 5.621], [12.485, 5.833, 0.496], [4.411, 5.082, 4.331], [4.782, 11.633, 7.4], [5.091, 7.606, 13.043], [9.51, 8.176, 12.947], [2.092, 10.628, 10.735], [6.407, 4.849, 11.654], [7.985, 3.002, 6.647], [12.721, 4.908, 4.477], [11.774, 7.046, 6.092], [0.471, 14.119, 11.441], [6.123, 12.69, 11.07], [8.395, 0.822, 13.755], [1.469, 7.901, 13.803], [1.541, 8.757, 6.955], [9.867, 8.03, 2.894], [4.696, 7.567, 6.005], [12.307, 9.745, 9.222], [4.525, 4.702, 13.851], [11.995, 14.02, 0.998], [12.589, 6.09, 10.708], [2.684, 2.679, 9.378], [12.544, 10.908, 5.142], [0.287, 7.631, 3.516], [11.917, 3.502, 7.862], [2.11, 9.781, 3.562], [6.159, 8.247, 1.325], [8.556, 11.387, 1.279], [4.716, 12.606, 13.398], [5.367, 5.297, 7.504], [1.593, 13.686, 1.45], [5.357, 8.907, 8.746], [11.019, 2.247, 11.955], [8.462, 6.153, 4.366], [12.235, 10.112, 1.297], [4.657, 12.025, 3.603], [1.196, 5.313, 6.751], [4.964, 2.098, 0.875], [10.821, 11.843, 11.998], [8.082, 13.191, 7.699], [9.585, 2.972, 9.258], [0.871, 12.71, 7.097], [9.014, 4.47, 0.706], [9.06, 13.951, 4.027], [2.492, 6.581, 10.43], [6.727, 10.389, 4.604], [2.308, 10.277, 0.784], [6.393, 9.852, 11.225]]}}, "run_times": ["a learned potential's quench at 0.5 K/ps in LAMMPS, 4 melts to a run, 4 runs (400 atoms): 3,813 to 3,825 s each on 4 vCPUs (Intel Xeon).", "a learned potential's quench of 6 small cells in LAMMPS (79 atoms): 218 s on 4 vCPUs (AMD EPYC).", "r²SCAN-D3 relaxation, 6 runs (79 to 81 atoms): 217 to 911 s each on 16 vCPUs (AMD EPYC, Intel Xeon).", "r²SCAN-D3 single point, 6 runs (79 to 81 atoms): 9 to 29 s each on 16 vCPUs (AMD EPYC, Intel Xeon).", "HSE06 single point, 6 runs (79 to 81 atoms): 29 to 92 s each on 16 vCPUs (AMD EPYC, Intel Xeon)."]}